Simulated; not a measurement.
{"formula": "Ga2AsP", "space_group": "I-42d", "property": "point defect", "of": {"defect": "P vacancy"}, "method": {"name": "HSE06 supercell at one k-point, with the atoms held where r²SCAN left them after a search in PBEsol, and corrected for its size", "program": "VASP 6.6.1, with our DFT code for the band gap and the permittivities, and pydefect 0.10.1 for the correction", "known_error": "Seven anion vacancies' levels were 0.5 eV from measured ones on average."}, "notes": ["Charges from +3 to −3 were calculated, in a supercell of 48 atoms whose images lie 10.4 Å apart. There, at one mean-value k-point, away from Γ, VASP relaxed 19 defect structures with PBEsol, and then, with r²SCAN, the best at each charge that the defect held. A relaxation stops, often at its first step in the second functional, once it is predicted to gain under 4 meV more in the first or 8 meV in the second, and that gain is counted. One that runs out of steps may have up to 50 meV left. The size correction (after Kumagai and Oba) uses a static permittivity of 12.3 to 12.4 by axis.", "The remaining notes are on the crystal's structure and ground state.", "The gap in r²SCAN is typically 20 to 30% too narrow, by our tests."], "caution": "Some of these results are doubtful; see the notes after them.", "values": {"host_band_gap_eV": 2.05, "stable_charges": [3, 1, -1, -3], "further_charges_may_be_stable": true, "transition_levels": [{"charges": "+3/+1", "above_valence_band_eV": 0.07, "below_conduction_band_eV": 1.98}, {"charges": "+1/-1", "above_valence_band_eV": 0.91, "below_conduction_band_eV": 1.14}, {"charges": "-1/-3", "above_valence_band_eV": 1.93, "below_conduction_band_eV": 0.13}]}, "structure": {"cell": {"a": 5.558, "c": 11.104}, "sites": [["Ga", "8d", 0.2621, 0.25, 0.125], ["As", "4a", 0, 0, 0], ["P", "4b", 0, 0, 0.5]], "relaxed_in": "r²SCAN", "starting_structure": "a calculated one from the Alexandria database"}, "ground_state": {"method": "r²SCAN", "program": "our DFT code", "energy_above_hull_meV_per_atom": 3, "magnetic_order": "none"}, "notes_on_the_results": {"notes": ["VASP then ran HSE06 on seven of the defect's structures and on the perfect cell, with the atoms held. Those are the states that were stable in r²SCAN or might become so, and the hybrid hasn't tested any other charge. The valence-band top is the perfect cell's highest level, moved by r²SCAN's step from its k-point to the true top, and the gap of 2.1 eV is HSE06's by our DFT code.", "As the Fermi level rises through the gap, the defect's charge goes from +3 to +1, then −1, then −3. (+3/+1) lies 0.07 eV above the valence-band top and 1.98 eV below the conduction-band bottom. It takes more than one electron at once (negative U), and there the charge +2 lies 0.13 eV higher. (+1/−1) lies 0.91 eV above the valence-band top and 1.14 eV below the conduction-band bottom. It takes more than one electron at once (negative U), and there the charge 0 lies 0.14 eV higher. (−1/−3) lies 1.93 eV above the valence-band top and 0.13 eV below the conduction-band bottom. It takes more than one electron at once, but there the charge −2 lies 0.01 eV higher, so near that a negative U isn't shown.", "Counting from the valence-band top, the study from r²SCAN's energies, in the same gap, has (+1/−1) at 0.80 eV; (−1/−2) at 1.78 eV; (−2/−3) at 1.79 eV.", "At a charge of +3, its 4 nearest Ga (at first 2.37 Å away) move about 0.5 Å outwards. At a charge of +1, its 4 nearest Ga (at first 2.37 Å away) move by up to 0.4 Å outwards and 0.4 Å inwards. At a charge of −1, its 4 nearest Ga (at first 2.37 Å away) move about 0.3 Å inwards. At a charge of −3, its 4 nearest Ga (at first 2.37 Å away) move about 0.55 Å inwards.", "That near the valence-band top, and at so high a charge, (+3/+1) may not lie in the gap at all, given the error of the correction for the cell's size. That near the conduction-band bottom, and at so high a charge, (−1/−3) may not lie in the gap at all, given the error of the correction for the cell's size.", "The remaining notes are on the crystal's structure and ground state.", "An estimate puts this formula's other structure higher. It rests on a stored DFT result in our DFT code's r²SCAN+rVV10, shifted by a fit to the scale of our DFT code's r²SCAN. Only the shift depends on a structure that a learned potential relaxed."]}, "run_times": {"this_property": ["Our DFT code, r²SCAN single point (8 atoms, 75 k-points): 8 s on 4 vCPUs (Intel Xeon).", "Our DFT code, HSE06 single point with band energies (8 atoms, 75 k-points, bands at 3 k-points): 26 s on 16 vCPUs (AMD EPYC).", "Our DFT code, r²SCAN single point with band energies (8 atoms, 147 k-points, bands at 4 k-points): 10 s on 4 vCPUs (Intel Xeon).", "Our DFT code, r²SCAN DFPT Γ-point phonons, permittivity and Born charges with their ground state (8 atoms, 5×5×5 k-mesh, 8×8×8 k-mesh for the density and further k-points of its own for the field's response): 42 s on 16 vCPUs (AMD EPYC).", "pydefect, finite-size charge corrections, 28 runs: 1 to 5 s each on 4 vCPUs, summing to 58 s.", "Its runs, timed or not, include those on the perfect crystal, and the semilocal search for the defect's structures."]}}